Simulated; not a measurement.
{"what": "The passage of one Pd atom through monolayer 1H-MoS₂ with two neighbouring empty S columns.", "series": ["Metals through monolayer 1H-MoS₂ with two neighbouring empty S columns (the metal changes)", "Pd through openings in monolayer 1H-MoS₂ (the opening changes)"], "method": "Plane-wave PAW DFT in our DFT code, with a smooth cutoff about 450 eV, Gaussian smearing of 0.01 eV, a dipole correction and a search for lower electronic states at each minimum and top. Structures, and every value that names no other method, are from r²SCAN+rVV10 on Γ alone, at its own lattice constant. The values of HSE06+rVV10, rev-vdW-DF2, RPBE are single points at those structures, and not their own minima or saddles. HSE06's rVV10 has our DFT code's own fitted damping. RPBE has no dispersion. VASP 6.6.1 repeated r²SCAN+rVV10's single points with its own PAW datasets, at 600 eV. Each value under energies includes the change that r²SCAN+rVV10 gave on a Γ-centred 3×3 k-mesh. The periodic cell is neutral, with one guest, and the sheet free-standing, with no substrate, metal film or field. Energies are static, with no zero-point or thermal terms, and with collinear spin and no spin–orbit coupling.", "search": "The learned potential PET-MAD-S 1.6 proposed the structures: it dropped the atom on up to ten spots of each face (or of one, where they're alike) and put it at 16 random places in the sheet, all within 3.0 Å of the defect's middle, and relaxed 14 ways through, of which 1 had its minima relaxed in DFT. The minima and tops given here were then relaxed in r²SCAN+rVV10, with every atom free and the cell fixed, the tops by a climbing elastic band. The atom was also dropped into the widest channel in r²SCAN+rVV10 itself. The path is the lowest over all those hops, which may be joined through copies by symmetry. Hops that looked far lower than the highest weren't climbed. No path was tried on which the atom stays behind in place of one of the sheet's, so a lower route may exist.", "lab_check": "The barriers are unchecked, as we found no measured one for a metal's passage through a known opening. Against related measurements, mostly on supported sheets or bulk crystals, r²SCAN+rVV10 missed two of our marks. Taking a top under the free atom's energy plus 0.3 eV as passable, it gave 4 of 5 reported outcomes (3 of them inferred with DFT's help), but not the only one that was blocked, Au at bilayer silica. For K on graphene it gave a binding 46% (0.46 eV) stronger, and a height just over 7% lower, than those on graphite, against marks of 25% and 7%. It met our marks on 6 bond lengths in graphene's holes (1.2% off on average; 4 are EXAFS fits of N-doped carbon powders) and on adatoms' sites and magnetism (5 of 6 right, but not Co's site).", "known_errors": "The search can miss a lower path or minimum. A second one, with other random starts and twice the effort, moved 5 of 58 random cases' barriers by over 0.1 eV: one down by 0.4 eV (53%), and four up by 8 to 14%. Another learned potential led DFT to a barrier over 0.1 eV lower in 2 of 27 (by 4 to 5%), and to such a deeper minimum in 1 of 28 (by 7% of its binding). Cells about twice as large moved 10 barriers by 0.05 eV on average (1.5% of their mean, but 45% of the smallest), and their binding energies by up to 7%, though the cases that depend most on the k-mesh weren't among them. In 4 cases VASP, on the same structures, differed by up to 0.02 eV in the barrier (at most 8%) and up to 0.13 eV in the binding energy (29% of that one).", "definitions": "A minimum counts if the guest has pulled none of the sheet's atoms from its place and lies within 3.8 Å of the defect's axis, or else only where no other was found. A landing is the lowest such one that an atom dropped from that side relaxed into, which can lie within the sheet, or at which the proposed paths stopped at over 2.1 Å from the middle on that side, if the way from there has the same top. A barrier is the path's top over that landing, so it leaves out the energy to get away again afterwards. The binding energy is the free atom's and the empty sheet's, less that of the deepest minimum that counts, which needn't lie on the path. A height is over the sheet's middle plane, as that lies about the atom. The solid metal is fcc Pd.", "empty_sheet": {"cell": "Mo27S50", "unstrained_lattice_constant_A": 3.172, "faces_are_alike": true, "widest_straight_channel_radius_to_the_nuclei_A": 1.66, "cell_moment_muB": {"r²SCAN+rVV10": 0.0, "HSE06+rVV10": 0.0, "rev-vdW-DF2": 0.0, "RPBE": 0.0, "r²SCAN+rVV10 in VASP": 0.0}, "highest_filled_and_lowest_empty_level_from_the_upper_vacuum_eV": {"r²SCAN+rVV10": [-6.01, -5.29], "HSE06+rVV10": [-6.29, -5.13]}, "about": "This is the lowest form that was found from starts near the plain cut. One whose atoms have hopped to other sites could be lower.", "largest_move_as_the_opening_relaxed_A": 0.32}, "free_atom_moment_muB": {"r²SCAN+rVV10": 0.0, "HSE06+rVV10": 0.0, "rev-vdW-DF2": 0.0, "RPBE": 0.0, "r²SCAN+rVV10 in VASP": 0.0}, "energies": {"barrier_from_above_eV": {"r²SCAN+rVV10": 2.58, "HSE06+rVV10": 2.51, "rev-vdW-DF2": 2.52, "RPBE": 2.96, "r²SCAN+rVV10 in VASP": 2.62}, "binding_energy_eV": {"r²SCAN+rVV10": 4.39, "HSE06+rVV10": 4.0, "rev-vdW-DF2": 4.05, "RPBE": 3.13, "r²SCAN+rVV10 in VASP": 4.39}, "top_over_the_free_atom_eV": {"r²SCAN+rVV10": -1.81, "HSE06+rVV10": -1.49, "rev-vdW-DF2": -1.53, "RPBE": -0.17, "r²SCAN+rVV10 in VASP": -1.77}, "deepest_minimum_over_the_solid_metal_eV": {"r²SCAN+rVV10": 0.04}, "top_over_the_solid_metal_eV": {"r²SCAN+rVV10": 2.63}, "deepest_minimum_over_an_adatom_on_the_perfect_sheet_eV": {"r²SCAN+rVV10": -1.74, "HSE06+rVV10": -1.84, "rev-vdW-DF2": -1.7, "RPBE": -1.6}, "top_over_an_adatom_on_the_perfect_sheet_eV": {"r²SCAN+rVV10": 0.84, "HSE06+rVV10": 0.67, "rev-vdW-DF2": 0.81, "RPBE": 1.35}}, "agreement": {"barrier_from_above": "The 4 functionals span 0.45 eV (17% of r²SCAN+rVV10's value), and agree on the sign.", "binding_energy": "The 4 functionals span 1.26 eV (29% of r²SCAN+rVV10's value), and agree on the sign.", "top_over_the_free_atom": "The 4 functionals span 1.64 eV (91% of r²SCAN+rVV10's value), and agree on the sign."}, "rates": {"about": "log₁₀ of the passages a second of an atom at the upper landing, by Arrhenius's law with an assumed, and not calculated, attempt frequency of 10¹³ per second. It leaves out getting away on the far side, and the atom's leaving by easier ways.", "at_100_C": {"r²SCAN+rVV10": -21.8, "HSE06+rVV10": -20.9, "rev-vdW-DF2": -21.0, "RPBE": -27.0, "spread_in_decades": 6.1}, "at_400_C": {"r²SCAN+rVV10": -6.3, "HSE06+rVV10": -5.8, "rev-vdW-DF2": -5.9, "RPBE": -9.2, "spread_in_decades": 3.4}}, "landing_from_above": {"height_A": 1.99, "nearest_neighbours_A": {"Mo": [2.61, 2.66, 2.68]}, "guest_hirshfeld_moment_muB": 0.0, "guest_bader_charge_e": -0.12, "largest_move_of_a_sheet_atom_A": 0.12, "cell_moment_muB": {"r²SCAN+rVV10": 0.0, "HSE06+rVV10": 0.0, "rev-vdW-DF2": 0.0, "RPBE": 0.0, "r²SCAN+rVV10 in VASP": 0.0}, "highest_filled_and_lowest_empty_level_from_the_upper_vacuum_eV": {"r²SCAN+rVV10": [-5.83, -5.06], "HSE06+rVV10": [-6.13, -4.93]}}, "top_of_the_path": {"height_A": 0.26, "nearest_neighbours_A": {"Mo": [2.33, 2.35, 2.37]}, "guest_hirshfeld_moment_muB": 0.01, "guest_bader_charge_e": -0.58, "sheet_bonds_opened": ["Mo–Mo from 2.82 to 4.02 Å", "Mo–Mo from 2.81 to 3.43 Å", "Mo–Mo from 2.81 to 3.36 Å"], "largest_move_of_a_sheet_atom_A": 1.06, "cell_moment_muB": {"r²SCAN+rVV10": 0.0, "HSE06+rVV10": 2.0, "rev-vdW-DF2": 0.0, "RPBE": 0.0, "r²SCAN+rVV10 in VASP": 0.0}, "highest_filled_and_lowest_empty_level_from_the_upper_vacuum_eV": {"r²SCAN+rVV10": [-5.71, -5.48], "HSE06+rVV10": [-5.97, -5.37]}, "energy_of_bending_the_sheet_alone_eV": 2.99}, "path": {"about": "From above to below, in r²SCAN+rVV10, without the finer mesh. Energies count from the landing from above, and the images' include the smearing's entropy.", "steps": [{"minimum_eV": 0.0, "height_A": 1.99, "nearest_neighbours_A": {"Mo": [2.61, 2.66, 2.68]}}, {"hop": "climbed", "top_eV": 2.54, "images_height_A": [1.99, 1.73, 1.01, 0.26, -0.24, -1.05, -1.71, -1.99], "images_eV": [0.0, 0.52, 1.63, 2.54, 2.54, 1.59, 0.58, 0.0], "images_cell_moment_muB": [0, 0, 0, 0, 0, 0, 0, 0]}, {"minimum_eV": 0.0, "height_A": -1.99, "nearest_neighbours_A": {"Mo": [2.61, 2.66, 2.68]}}], "crosses_this_far_from_the_axis_A": 1.2}, "structures": {"about": "Cartesian positions in Å, from r²SCAN+rVV10, of the guest and of 24 of the sheet's atoms about its way.", "cell": [[14.276, 8.242, 0.0], [-14.276, 8.242, 0.0], [0.0, 0.0, 17.0]], "empty": ["Mo 3.91 -3.18 0.00", "Mo 2.15 -0.56 0.00", "S 3.81 -1.35 1.55", "S 3.81 -1.35 -1.55", "S -3.83 1.38 1.56", "S -3.83 1.38 -1.55", "Mo -0.66 -0.38 0.00", "Mo -2.22 2.19 0.00", "S -2.34 4.01 -1.55", "Mo 0.59 2.14 0.00", "S 2.14 1.23 1.56", "S 2.14 1.23 -1.56", "S 0.73 3.98 1.55", "S 0.73 3.98 -1.55", "Mo 3.86 2.23 0.00", "Mo -2.27 -3.11 0.00", "S -0.71 -4.01 1.56", "S -0.72 -4.01 -1.55", "Mo 0.79 -3.02 0.00", "S 2.30 -4.04 1.55", "S 2.30 -4.03 -1.55", "Mo -3.82 -0.41 0.00", "S -2.11 -1.22 1.58", "S -2.11 -1.22 -1.58"], "landing_from_above": ["Pd 0.61 -1.30 2.00", "Mo 3.92 -3.18 0.01", "Mo 2.20 -0.53 0.01", "S 3.83 -1.35 1.55", "S 3.83 -1.36 -1.54", "S -3.84 1.39 1.55", "S -3.83 1.39 -1.56", "Mo -0.72 -0.28 0.00", "Mo -2.22 2.20 -0.01", "S -2.34 4.02 -1.55", "Mo 0.59 2.17 0.01", "S 2.17 1.26 1.56", "S 2.14 1.26 -1.56", "S 0.74 3.99 1.56", "S 0.73 3.98 -1.54", "Mo 3.87 2.24 0.00", "Mo -2.27 -3.12 0.00", "S -0.73 -4.03 1.56", "S -0.73 -4.03 -1.56", "Mo 0.79 -3.09 0.00", "S 2.32 -4.06 1.55", "S 2.33 -4.05 -1.55", "Mo -3.85 -0.41 0.00", "S -2.13 -1.20 1.58", "S -2.13 -1.23 -1.57"], "top_of_the_path": ["Pd 0.34 -1.14 0.25", "Mo 3.96 -3.22 0.04", "Mo 2.58 -0.45 0.07", "S 4.03 -1.38 1.63", "S 3.99 -1.39 -1.55", "S -4.07 1.40 1.55", "S -4.10 1.43 -1.65", "Mo -1.35 0.40 -0.19", "Mo -2.59 2.32 -0.05", "S -2.40 4.12 -1.61", "Mo 0.77 2.08 0.05", "S 2.42 1.34 1.61", "S 2.36 1.32 -1.52", "S 0.73 3.93 1.56", "S 0.74 3.90 -1.52", "Mo 4.01 2.27 0.01", "Mo -2.24 -3.06 -0.02", "S -0.77 -4.10 1.59", "S -0.72 -4.08 -1.55", "Mo 0.90 -3.43 0.06", "S 2.43 -4.20 1.64", "S 2.41 -4.17 -1.56", "Mo -4.06 -0.40 -0.06", "S -2.27 -1.04 1.47", "S -2.37 -1.17 -1.68"]}, "run_times": ["relaxation with r²SCAN+rVV10 in our DFT code (3 atoms): 6 s on 8 vCPUs (AMD EPYC).", "starting structures, relaxed by the learned potential PET-MAD-S 1.6 (77 atoms): 58 s on 4 vCPUs (AMD EPYC).", "r²SCAN+rVV10 relaxations in our DFT code, with searches for lower electronic states, 21 runs (77 to 78 atoms): 103 to 491 s each on 16 vCPUs (AMD EPYC).", "a search for resting places and paths, by the learned potential PET-MAD-S 1.6 (78 atoms): 896 s on 8 vCPUs (AMD EPYC).", "r²SCAN+rVV10 climbing elastic band in our DFT code, with a search for lower electronic states at its top (78 atoms): 655 s on 16 vCPUs (AMD EPYC).", "single points in our DFT code, with searches for lower electronic states, by r²SCAN+rVV10, rev-vdW-DF2, RPBE, 4 runs (1 to 78 atoms): 143 to 839 s each on 16 vCPUs (AMD EPYC).", "HSE06+rVV10 single point in our DFT code, started from r²SCAN+rVV10's, with searches for lower electronic states, 4 runs (1 to 78 atoms): 25 to 89 s each on one H200.", "single points in our DFT code, with searches for lower electronic states, by r²SCAN+rVV10 (77 atoms): 544 s on 16 vCPUs (AMD EPYC).", "r²SCAN+rVV10 relaxation of the solid metal in our DFT code (1 atoms): 8 s on 8 vCPUs (AMD EPYC)."]}